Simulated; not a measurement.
{"formula": "Ge2SiO6", "space_group": "C2/c", "property": "point defect", "of": {"defect": "interstitial O"}, "method": {"name": "r²SCAN supercell at one k-point, searched from several starting structures in PBEsol, corrected for its size, and set against HSE06's band edges", "program": "VASP 6.6.1, with our DFT code for the band edges and the permittivity, and pydefect 0.10.1 for the correction"}, "notes": ["Charges from +2 to −2 were calculated, in a supercell of 72 atoms whose images lie 10.6 Å apart. There, at one mean-value k-point, away from Γ, VASP relaxed 15 defect structures with PBEsol, and then, with r²SCAN, the best at each charge that the defect held. A relaxation stops, often at its first step in the second functional, once it is predicted to gain under 4 meV more in the first or 8 meV in the second, and that gain is counted. One that runs out of steps may have up to 50 meV left. The size correction (after Kumagai and Oba) uses a static permittivity of 4.0 to 5.1 by axis.", "Each charge's spin was chosen at a k-point that splits degenerate levels, and in PBEsol unless another came close there, so a higher one may be the true one. Only its likeliest places were calculated, so a lower one may have been missed. Only the nearest neighbours are listed, so longer bonds may be left out.", "The remaining notes are on the crystal's structure and ground state.", "The crystal's structure is within 0.1 Å of space group Ibam.", "The gap in r²SCAN is typically 20 to 30% too narrow, by our tests."], "caution": "Some of these results are doubtful; see the notes after them.", "structure": {"cell": {"a": 10.689, "b": 11.198, "c": 5.162, "beta": 118.77}, "sites": [["Ge", "8f", 0.2495, 0.0839, 0.378], ["Si", "4e", 0, 0.2509, 0.25], ["O", "8f", 0.0983, 0.3329, 0.537], ["O", "8f", 0.0989, 0.169, 0.1604], ["O", "8f", 0.2485, 0.0496, 0.7076]], "relaxed_in": "r²SCAN", "starting_structure": "a calculated one from the Alexandria database"}, "values": {"stable_charges": null, "transition_levels": null, "formation_energy_with_fermi_level_at_valence_band_top_eV": null, "formation_energy_with_fermi_level_in_mid_gap_eV": null}, "ground_state": {"method": "r²SCAN", "program": "our DFT code", "energy_above_hull_meV_per_atom": 76, "magnetic_order": "none"}, "notes_on_the_results": {"notes": ["The band edges are HSE06's, by our DFT code, 5.9 eV apart. Aligned by the mean electrostatic potential, HSE06's valence-band top lies 0.87 eV below r²SCAN's, and its conduction-band bottom 0.36 eV above r²SCAN's, whose gap is 4.68 eV with the supercell's settings. Unless it is said below, a deep level stays put while those edges move, so its depth changes by that edge's shift.", "The defect's levels aren't settled, since at a charge of −2 the whole cell rearranged. Started from the same rearrangement, the perfect supercell gains nothing that matters in PBEsol, so the rearrangement is the defect's own, and reaches too far for this cell.", "The study goes on without counting those runs of the defect, so none of the numbers below is settled. That leaves no calculated state at a charge of −2, though one there may be stable. It may lie far lower, so any formation energy below may be far too high, and any charge beyond those that were calculated is a guess. As the Fermi level rises through the gap, the defect's charge goes from +1 to 0. (+1/0) lies 1.41 eV above the valence-band top and 4.49 eV below the conduction-band bottom.", "At a charge of 0, it has 1 O at 1.48 Å and 1 Si at 1.66 Å, and 2 O atoms have moved 0.8 to 1.0 Å off their sites. At a charge of +1, with one unpaired electron and 76% of the atoms' spin on one O, it has 1 O at 1.35 Å.", "Formation energy, not settled: 3.11 eV with the Fermi level in mid-gap (1.70 eV at the valence-band top and 3.11 eV at the conduction-band bottom), under the conditions of growth that favour the defect most, with a chemical potential, counted from the element at 0 K, of −1.10 eV for O, in equilibrium with O₂ gas at 1000 K and 1 bar. Under the conditions that favour it least, it costs 1.63 eV more. These energies put the crystal 76 meV per atom above its competing phases of other formulas, so it is taken as level with them, which narrows the chemical potentials' range or fixes them.", "At a charge of +1 the defect can capture an electron from the conduction-band bottom, which frees 4.49 eV. Its luminescence isn't settled, since its levels aren't, so these numbers are only for information. The atoms then move, by 10.2 amu^½ Å in mass-weighted distance, and give 2.73 eV to phonons, so the emission peaks at 1.76 eV. Of that relaxation, 0.36 eV is the correction for the cell's size, mostly for the ions' polarisation beyond it. The motion and its forces are only those within the cell. By the forces that set off that motion, the phonons' mean energy is 61 meV, and so the Huang–Rhys factor is 44. That makes the band 0.96 eV wide at half its height in the cold, and 1.06 eV at 300 K. The two states' parabolas cross 0.28 eV up, which is the classical barrier to capture without light. Any error in HSE06's gap passes into these energies.", "At a charge of +2, 0 and −2 at least one starting structure didn't settle, or rearranged the whole cell, and is left out.", "These further numbers aren't settled. A state at a charge of −2 isn't counted, since the whole cell rearranged. If it is counted, then by r²SCAN's own states, at +2, +1, 0 and −2, (0/−2) lies 2.32 eV below the conduction-band bottom."], "on_the_method": {"known_error": "This sort of defect wasn't checked systematically, but donors' levels deeper than 0.1 eV were 0.4 eV from measured ones on average, and anion vacancies' 0.6 eV; formation energies were 0.5 eV off for Schottky and Frenkel pairs, nearly all in halides, and a like calculation of neutral oxygen vacancies was 0.8 eV off."}}, "run_times": {"this_property": ["Our DFT code, r²SCAN single point, 2 runs (18 atoms): 11 s (45 k-points) and 33 s (144 k-points) on 4 vCPUs (Intel Xeon).", "Our DFT code, HSE06 single point with band energies (18 atoms, 18 k-points, bands at 1 k-point): 44 s on 16 vCPUs (AMD EPYC).", "Our DFT code, r²SCAN single point with band energies (18 atoms, 81 k-points, bands at 4 k-points): 22 s on 4 vCPUs (Intel Xeon Platinum 8488C).", "Our DFT code, r²SCAN DFPT Γ-point phonons, permittivity and Born charges with their ground state (18 atoms, 45 k-points, further k-points of its own for the field's response): 25 s on 16 vCPUs (AMD EPYC).", "pydefect, finite-size charge corrections, 14 runs: 2 to 3 s each on 4 vCPUs (AMD EPYC), summing to 36 s.", "Its runs, timed or not, include those on the perfect crystal, and any on an element, but not those behind its hull of competing phases."]}}